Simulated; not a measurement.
{"formula": "Co2Fe3Sn(PO4)6", "space_group": "P1", "property": "band gap", "method": {"name": "HSE06, without phonons or spin–orbit coupling", "program": "dft", "known_error": "In our tests on 44 magnetic insulators of 3d metals, HSE06 missed the measured gap, mostly an edge of absorption, by 0.7 eV on average, and was usually too wide."}, "notes": ["The least direct gap is taken within one spin.", "HSE06 can hold up moments and open a false gap in a compound that is really a metal, as many with one d electron or a mixed valence are.", "HSE06 with spin–orbit coupling isn't set up here for magnets.", "Spin–orbit coupling, which is left out, may change this gap.", "Coordinates of k are in the reciprocal axes of the conventional cell.", "The remaining notes are on the crystal's structure and ground state.", "r²SCAN+U can choose the wrong magnetic order, or give one to a crystal that really has none.", "With a U, an order of the d orbitals can distort a crystal far more than it really does."], "caution": "The crystal's structure or ground state is in some doubt; see the notes after the results.", "structure": {"cell": {"a": 8.433, "b": 8.455, "c": 8.469, "alpha": 61.03, "beta": 61.09, "gamma": 61.21}, "sites": [["Co", "1a", 0, 0, 0], ["Co", "1a", 0.4946, 0.4952, 0.4966], ["Fe", "1a", 0.1445, 0.147, 0.1449], ["Fe", "1a", 0.353, 0.3553, 0.354], ["Fe", "1a", 0.8541, 0.8558, 0.8533], ["Sn", "1a", 0.6424, 0.6426, 0.6405], ["P", "1a", 0.0466, 0.4504, 0.7514], ["P", "1a", 0.2453, 0.957, 0.546], ["P", "1a", 0.449, 0.7521, 0.0464], ["P", "1a", 0.5467, 0.2464, 0.9568], ["P", "1a", 0.7508, 0.0502, 0.4494], ["P", "1a", 0.9569, 0.5486, 0.2448], ["O", "1a", 0.0004, 0.3933, 0.1751], ["O", "1a", 0.0609, 0.2518, 0.9092], ["O", "1a", 0.089, 0.941, 0.7455], ["O", "1a", 0.1075, 0.5087, 0.3193], ["O", "1a", 0.1761, 0.9976, 0.3913], ["O", "1a", 0.2426, 0.439, 0.592], ["O", "1a", 0.2488, 0.9076, 0.0612], ["O", "1a", 0.319, 0.1093, 0.5035], ["O", "1a", 0.3939, 0.173, 0.998], ["O", "1a", 0.4037, 0.7555, 0.5598], ["O", "1a", 0.4373, 0.5935, 0.2418], ["O", "1a", 0.4867, 0.6831, 0.8914], ["O", "1a", 0.5011, 0.3211, 0.1088], ["O", "1a", 0.5584, 0.405, 0.7557], ["O", "1a", 0.5916, 0.2458, 0.4351], ["O", "1a", 0.6052, 0.8249, 0.9974], ["O", "1a", 0.6826, 0.8942, 0.4854], ["O", "1a", 0.7477, 0.0928, 0.94], ["O", "1a", 0.7548, 0.5604, 0.4033], ["O", "1a", 0.8182, 0.003, 0.608], ["O", "1a", 0.8925, 0.4825, 0.6829], ["O", "1a", 0.9093, 0.063, 0.2513], ["O", "1a", 0.9401, 0.7485, 0.0889], ["O", "1a", 0.9948, 0.6102, 0.819]], "relaxed_in": "r²SCAN+U (U = 2.3 eV on Co and 2.5 eV on Fe)", "starting_structure": "a calculated one from the Alexandria database"}, "values": {"band_gap_eV": 1.03, "gap_type": "indirect, but nearly direct", "valence_top_at": "zone-boundary point k = (0.5, 0, 0.5)", "conduction_bottom_at": "Γ", "least_direct_gap_eV": 1.04, "least_direct_gap_at": "zone-boundary point k = (0, 0.5, 0)", "band_gap_with_spin_orbit_eV": null, "sizes_of_the_largest_moments_within_atomic_spheres_μB": {"Fe": 4.04, "Co": 3.15}}, "ground_state": {"method": "r²SCAN+U", "program": "dft", "energy_above_hull_meV_per_atom": 46, "band_gap_eV": 0.0, "band_gap_with_spin_orbit_eV": 0.0, "magnetic_order": "ferrimagnetic", "kind_of_order_is_decided_in_this_method": false}, "notes_on_the_results": {"notes": ["Both edges belong to the minority spin.", "The structure was relaxed as a metal's, since r²SCAN+U leaves it no gap.", "The remaining notes are on the crystal's structure and ground state.", "The crystal's structure is within 0.1 Å of space group R3.", "The crystal's relaxation began in space group R3 with 36 atoms in the primitive cell, and didn't keep that symmetry.", "The magnetic order is undecided, since the lowest states are too close to rank with confidence.", "The ground state's Fermi level lies about 0.1 eV below a gap of about 2.4 eV, with 1 hole between them for every 36 atoms. A functional without exact exchange, or a high symmetry, can spread out a carrier that the real crystal traps.", "The crystal comes out as a metal with its U, which suits insulators: a U favours moments, and an order of charges or orbitals that would open a gap can be missed."]}, "run_times": {"this_property": ["HSE06 single point with band energies, 2 runs (36 atoms, 3×3×3 k-mesh, spin-polarised): 3.5 min (bands at 7 k-points) and 4.1 min (bands at 12 k-points) on 32 vCPUs (AMD EPYC)."]}}